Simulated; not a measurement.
{"formula": "Au2AlTe3", "space_group": "Cc", "property": "band gap", "method": {"name": "HSE06, without phonons or spin–orbit coupling, but for the values that name the coupling", "program": "dft", "known_error": "In our tests HSE06 closed several narrow gaps, of up to 0.3 eV, and an optical one of 0.75 eV. A zero can also be false where the real crystal has a lower symmetry."}, "notes": ["The calculation keeps the crystal's symmetry, so it could miss a gap that needs orbitals or charges to order, or atoms to pair."], "values": {"band_gap_eV": 0.0, "band_gap_with_spin_orbit_eV": 0.0}, "structure": {"cell": {"a": 7.573, "b": 13.202, "c": 7.523, "beta": 109.32}, "sites": [["Au", "4a", 0, 0.0823, 0], ["Au", "4a", 0.0153, 0.2566, 0.502], ["Al", "4a", 0.0229, 0.4171, 0.0126], ["Te", "4a", 0.3891, 0.4123, 0.124], ["Te", "4a", 0.3884, 0.078, 0.1376], ["Te", "4a", 0.3922, 0.2467, 0.6249]], "relaxed_in": "r²SCAN+rVV10", "starting_structure": "a calculated one from the Alexandria database"}, "ground_state": {"method": "r²SCAN+rVV10", "program": "dft", "energy_above_hull_meV_per_atom": 86, "band_gap_eV": 0.0, "band_gap_with_spin_orbit_eV": 0.0, "magnetic_order": "none"}, "notes_on_the_results": {"notes": ["When HSE06 is made self-consistent with spin–orbit coupling, there is still no gap."]}, "run_times": {"this_property": ["HSE06 single point with band energies (12 atoms, 36 k-points, bands at 8 k-points): 52 s on 16 vCPUs (AMD EPYC).", "r²SCAN+SOC single point with band energies (12 atoms, 100 k-points, with a search for the band edges over many further k-points): 33 s on 16 vCPUs (AMD EPYC).", "HSE06+SOC single point with band energies (12 atoms, 36 k-points, bands at 2 k-points): 5.7 min on 32 vCPUs (AMD EPYC).", "r²SCAN single point (12 atoms, 3×3×3 k-mesh): 14 s on 4 vCPUs (AMD EPYC).", "r²SCAN single point (12 atoms, 294 k-points): 26 s on 16 vCPUs (AMD EPYC).", "r²SCAN single point with band energies (12 atoms, 135 k-points, bands at 211 k-points): 43 s on 16 vCPUs (AMD EPYC).", "Together these used 3.7 vCPU-hours."]}}